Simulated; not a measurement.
{"formula": "Mo2RuB2", "space_group": "Pnnm", "property": "dilute substitutional solute", "of": {"solute": "Cr"}, "method": {"name": "r²SCAN supercell, relaxed in a fixed cell and corrected for its strain", "program": "dft", "known_error": "In pure non-magnetic metals, plain r²SCAN missed 22 measured heats of solution by 0.13 eV on average and up to 0.5, 32 changes of volume by 0.6 Å³ and up to 3.8, with transition metals' the worst, and 18 bindings with a vacancy by 0.07 eV and up to 0.2, and all three heats at saturation were 0.3 to 0.7 eV too high; no compound was checked."}, "notes": ["One atom of Cr took the place of one of Mo or Ru or B in a supercell of 80 atoms that repeats every 9.7 Å, and the atoms were relaxed in the fixed cell. Each of five unlike sites was calculated.", "An element's sites are numbered in the order in which the structure lists them."], "structure": {"cell": {"a": 7.473, "b": 9.578, "c": 3.077}, "sites": [["Mo", "4g", 0.0775, 0.1389, 0], ["Mo", "4g", 0.3075, 0.8693, 0], ["Ru", "4g", 0.1187, 0.6069, 0], ["B", "4g", 0.3788, 0.2662, 0], ["B", "4g", 0.3857, 0.46, 0]], "relaxed_in": "r²SCAN", "starting_structure": "a calculated one from the Materials Project"}, "values": {"replaces": "Mo", "site": ["Mo", "4g", 0.0775, 0.1389, 0], "heat_of_solution_from_its_element_eV": -0.01, "chemical_potential_of_the_replaced_atom_for_that_heat_from_its_element_eV": -0.34, "heat_of_solution_at_saturation_eV": 0.13, "change_of_volume_Å3_per_solute_atom": -3.1, "solute_moment_μB": 1.7}, "ground_state": {"method": "r²SCAN", "program": "dft", "energy_above_hull_meV_per_atom": 15, "magnetic_order": "none"}, "notes_on_the_results": {"notes": ["Its heat of solution on Mo1 is −0.01 eV, counted from antiferromagnetic bcc Cr (space group Im-3m). That is for the growth of the host that favours the solute most, with a chemical potential, counted from the element at 0 K, of −0.34 eV for Mo, in equilibrium with elemental Ru, solid MoB from the Materials Project and solid RuB (structure by analogy). The heat would be 0.08 eV on Mo2, 0.09 eV on Ru, 1.96 eV on B1 and 2.46 eV on B2, in the growth that favours each. So those differences needn't be site preferences. The Cr prefers the site of Mo1 to that of Ru by 0.10 eV where the host is grown poorest in Mo or Ru, and the site of Mo1 to that of Ru by 0.04 eV where it is poorest in B. At saturation the heat on Mo1 is 0.13 eV, with chemical potentials, counted from the elements at 0 K, of −0.08 eV for Cr and −0.28 eV for Mo, in equilibrium with solid MoB from the Materials Project and solid CrB from the Materials Project. The higher the heat at saturation, the less dissolves. r²SCAN puts the magnetic metal Cr too low in energy beside many of its compounds, so a heat that is counted from it may be some tenths of an eV too high, above all where the solute loses its moment.", "With the Cr on Mo1, relaxing moves the nearest atoms: 7 B by 0.03 Å inwards on average; 2 Ru by 0.05 Å inwards. The Cr ends 0.06 Å off the site, and as nearest neighbours has 7 B at 2.23 to 2.60 Å and 2 Ru at 2.75 Å. By the cell's stress and the host's bulk modulus, each atom of Cr would shrink the crystal by 3.1 Å³, or 28% of a mean atom's volume. The Cr has a moment of 1.70 μB. A real solute's may fluctuate or be screened, which this calculation can't show, and its size and heat depend on it. The cell has a net moment of 2.09 μB, along the solute's.", "On Mo2 the Cr would change the volume by −2.3 Å³, has a moment of 2.04 μB, and has 5 B at 2.23 to 2.71 Å. On Ru it would change the volume by −1.9 Å³, has a moment of 1.12 μB, and has 3 B at 2.17 to 2.36 Å. On B1 it would change the volume by +7.9 Å³, has next to no moment, and has 1 B at 2.14 Å, 2 Ru at 2.28 Å and 5 Mo at 2.42 to 2.50 Å. On B2 it would change the volume by +8.1 Å³, has next to no moment, and has 2 B at 2.12 Å, 6 Mo at 2.31 to 2.43 Å and 1 Ru at 2.41 Å.", "No site between the atoms was calculated. Each cell was relaxed again after the Cr had been pushed 0.3 Å off its place, so that no symmetry could hold it. That gained no more than 0.02 eV. A lower form may still have been missed. Zero-point motion and the entropy of vibrations are left out."]}, "run_times": {"this_property": ["Choice of a supercell: 2 s on 16 vCPUs (AMD EPYC).", "r²SCAN single point, 13 runs: from 19 s (20 atoms, 756 k-points) to 10 min (80 atoms, 189 k-points, spin-polarised) on 16 vCPUs, summing to 40 min.", "r²SCAN relaxation in a fixed cell, 22 runs (80 atoms, 3×3×3 k-mesh): from 41 s (5 steps) to 8.2 min (spin-polarised, 7 steps) on 16 vCPUs, summing to 60 min.", "Together these used 27 vCPU-hours.", "Its runs, timed or not, include those on the perfect crystal, but not any shared ones behind its elements' energies and its competing phases."]}}